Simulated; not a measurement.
{"formula": "Ca2Pd(PO4)2", "space_group": "C2/m", "property": "Seebeck coefficient against doping and temperature", "of": {"carriers": "holes"}, "method": {"name": "Boltzmann equation at a constant relaxation time, on r²SCAN's bands with spin–orbit coupling", "program": "The DFT code and BoltzTraP2 26.3.1", "known_error": "In our only tests with gaps over 1 eV in r²SCAN, on three oxides and TiCoSb, whose gaps reach 2.2 eV, it fell short of all 14 measured coefficients, typically by a third."}, "notes": ["BoltzTraP2 interpolated the bands from 238 k-points that symmetry leaves distinct, and misses further points near the edges by about 1 meV.", "Each mass is that of one parabolic band with as many holes and the same conductivity or Seebeck coefficient.", "While one sign of carrier conducts, the coefficient depends on how the relaxation time changes with energy, and not on its length. The second set of values has scattering in proportion to the density of states, which in doped crystals missed measurements by more, nearly always falling short, and sometimes had the wrong sign.", "Doping only moves the Fermi level in the static crystal's bands, which is crude at 10²¹ per cm³. Phonon drag and polarons are left out, and whether the crystal can be so doped or so heated isn't calculated.", "The remaining notes are on the crystal's structure and ground state.", "In our tests on compounds of Rh, Ir, Pd, Pt or Au with oxygen or a halogen, the gap in r²SCAN was typically 30 to 50% narrower than HSE06's, which may itself be too wide."], "caution": "Some of these results are doubtful; see the notes after them.", "structure": {"cell": {"a": 11.203, "b": 5.095, "c": 6.298, "beta": 107.99}, "sites": [["Ca", "4i", 0.3349, 0, 0.2786], ["Pd", "2a", 0, 0, 0], ["P", "4i", 0.3465, 0, 0.7756], ["O", "4i", 0.2147, 0, 0.6108], ["O", "4i", 0.4478, 0, 0.6629], ["O", "8j", 0.1425, 0.258, 0.0656]], "relaxed_in": "r²SCAN", "starting_structure": "a calculated one, made by putting other elements into a structure from the Materials Project or the Crystallography Open Database and relaxing it with the learned potential PET-OMat"}, "values": {"net_doping_per_cm3": [1e+18, 1e+19, 1e+20, 1e+21], "seebeck_coefficient_microvolt_per_K": {"300 K": [775, 577, 377, 171], "600 K": [800, 602, 403, 199], "900 K": [816, 618, 419, 217]}, "seebeck_coefficient_with_scattering_by_density_of_states_microvolt_per_K": {"300 K": [807, 608, 409, 200], "600 K": [812, 614, 414, 207], "900 K": [816, 618, 419, 214]}, "seebeck_coefficient_by_axis_microvolt_per_K": {"best conducting": {"300 K": [775, 576, 377, 171], "600 K": [799, 600, 401, 197], "900 K": [814, 616, 417, 215]}, "second": {"300 K": [790, 592, 394, 199], "600 K": [893, 695, 497, 301], "900 K": [904, 706, 507, 305]}, "third": {"300 K": [806, 608, 411, 225], "600 K": [904, 706, 507, 307], "900 K": [900, 702, 503, 299]}}, "conductivity_over_relaxation_time_1e18_per_ohm_m_s": {"300 K": [0.0047, 0.047, 0.47, 4.6], "600 K": [0.0041, 0.041, 0.41, 3.9], "900 K": [0.0033, 0.033, 0.33, 3.2]}, "conductivity_over_relaxation_time_by_axis_1e18_per_ohm_m_s": {"best conducting": {"300 K": [0.014, 0.14, 1.4, 14], "600 K": [0.012, 0.12, 1.2, 12], "900 K": [0.0098, 0.098, 0.97, 9.2]}, "second": {"300 K": [9.2e-05, 0.00092, 0.0092, 0.09], "600 K": [0.00013, 0.0013, 0.013, 0.14], "900 K": [0.00016, 0.0016, 0.016, 0.17]}, "third": {"300 K": [3.6e-05, 0.00036, 0.0035, 0.035], "600 K": [5.8e-05, 0.00058, 0.0059, 0.064], "900 K": [7.5e-05, 0.00075, 0.0075, 0.079]}}, "fermi_level_below_the_valence_band_top_eV": {"300 K": [-0.19, -0.13, -0.07, 0.0], "600 K": [-0.41, -0.29, -0.17, -0.04], "900 K": [-0.64, -0.46, -0.28, -0.09]}, "conductivity_mass_in_electron_masses": {"300 K": [6.0, 6.0, 6.0, 6.1], "600 K": [6.9, 6.9, 6.9, 7.2], "900 K": [8.5, 8.5, 8.5, 8.9]}, "seebeck_mass_in_electron_masses": {"300 K": [8.9, 8.8, 8.7, 7.4], "600 K": [5.4, 5.4, 5.3, 4.8], "900 K": [4.1, 4.1, 4.0, 3.7]}, "highest_power_factor_over_relaxation_time_1e10_W_per_m_K2_s": {"300 K": 14, "600 K": 16, "900 K": 15}, "doping_at_that_power_factor_per_cm3": {"300 K": 8e+20, "600 K": 1e+21, "900 K": 1e+21}, "seebeck_coefficient_at_that_power_factor_microvolt_per_K": {"300 K": 189, "600 K": 199, "900 K": 217}, "gap_of_these_bands_eV": 1.97}, "ground_state": {"method": "r²SCAN", "program": "dft", "energy_above_hull_meV_per_atom": 37, "magnetic_order": "none"}, "notes_on_the_results": {"notes": ["The holes are so heavy that they may hop rather than move in bands, which the calculation assumes.", "The bands have a gap of 1.97 eV, against a gap of 2.01 eV without spin–orbit coupling.", "Within 0.3 eV of their top, the valence bands have maxima at the zone-boundary point k = (0.5, 0.5, −0.5) (one valley) and at the zone-boundary point k = (0.5, 0.5, −0.5) (one valley, 0.20 eV lower). Here k is in the reciprocal axes of the conventional cell. Valleys with a barrier of under 15 meV between them count as one.", "The values without an axis are for grains of all orientations side by side. In so low a symmetry the axes are the conductivity's principal ones, which are found anew at each doping and temperature. It can conduct under 5% as well along the second and along the third as it does at best, so the coefficient there is of little use.", "The highest power factor is sought among the dopings of 10¹⁷ to 10²¹ per cm³ that give the coefficient the carriers' own sign, and leave the Fermi level within 0.5 eV of the gap. At 600 and 900 K it is still rising at one of those limits."]}, "run_times": {"this_property": ["r²SCAN+SOC single point with band energies, 2 runs (13 atoms, 50 k-points): 10 s (bands at 72 k-points) and 17 s (bands at 190 k-points) on 16 vCPUs (AMD EPYC).", "BoltzTraP2, band interpolation and Boltzmann transport (13 atoms, 5 bands, 238 irreducible k-points): 4 s on 4 vCPUs (Intel Xeon).", "BoltzTraP2, band interpolation and search for valleys (13 atoms, 5 bands, 238 irreducible k-points): 2 s on 4 vCPUs (Intel Xeon).", "Together these used 7.6 vCPU-minutes."]}}